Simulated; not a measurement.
{"formula": "BaCaCr2O8", "space_group": "P-3m1", "property": "spin–orbit splittings at the band edges", "method": {"name": "r²SCAN with spin–orbit coupling", "program": "dft", "known_error": "In our tests on 11 semiconductors with no atom heavier than tellurium, r²SCAN's split-off energies were typically 5% under the measured ones (in Carrier and Wei, arXiv:cond-mat/0403409), while its gaps are usually too narrow, and its spin splittings have had only one test against measurement (Sakano et al., arXiv:1205.3005)."}, "notes": ["The bands, and so the gap, were made self-consistent with spin–orbit coupling, with no atom moved.", "The crystal has an inversion, which with time reversal keeps every level twofold, so no band's spins are split.", "The remaining notes are on the crystal's structure and ground state.", "In a chromate or an alkali metal's vanadate, the gap in r²SCAN can be too wide, as four were by 15 to 23% in our tests."], "values": {"r²SCAN_gap_without_the_coupling_eV": 3.05, "r²SCAN_gap_with_the_coupling_eV": 3.05, "valence_top_at": "Γ", "conduction_bottom_at": "Γ", "valence_spin_splitting_meV": 0, "valence_spin_splitting_coefficient_α_eV_Å": 0, "conduction_spin_splitting_meV": 0, "conduction_spin_splitting_coefficient_α_eV_Å": 0}, "structure": {"cell": {"a": 5.599, "c": 7.658}, "sites": [["Ba", "1a", 0, 0, 0], ["Ca", "1b", 0, 0, 0.5], ["Cr", "2d", "1/3", "2/3", 0.2224], ["O", "2d", "1/3", "2/3", 0.0106], ["O", "6i", 0.1728, 0.8272, 0.291]], "relaxed_in": "r²SCAN", "starting_structure": "a calculated one from the Alexandria database"}, "ground_state": {"method": "r²SCAN", "program": "dft", "energy_above_hull_meV_per_atom": 41, "magnetic_order": "none"}, "notes_on_the_results": {"notes": ["Without the coupling, neither edge is a threefold level that lies clear of the other bands, so no split-off energy is given."]}, "run_times": {"this_property": ["r²SCAN+SOC single point with band energies (12 atoms, 48 k-points, with a search for the band edges over many further k-points): 10 s on 16 vCPUs (AMD EPYC)."]}}